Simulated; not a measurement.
{"formula": "Ti3PdPt2In2Al", "space_group": "Amm2", "property": "magnetic moments under pressure", "method": {"name": "r²SCAN, from cells of slightly less and more volume with the shape and atoms relaxed, at 0 K", "program": "dft", "known_error": "In our tests of r²SCAN on three strongly magnetic metals, the net moment's fall with pressure was within 12% of the measured one in two of them, but three times too small in YFe₂, and in 29 crystals whose d ln m/d ln V was 1 or more, another meta-GGA found no magnetic order in half, and typically differed by a factor of two in the rest."}, "notes": ["The values leave out spin–orbit coupling.", "The remaining notes are on the crystal's structure and ground state.", "r²SCAN can give a metal moments that are too large, or that the real one lacks, and can choose the wrong order."], "caution": "The crystal's structure or ground state is in some doubt; see the notes after the results.", "values": {"log_moment_slope_with_log_volume": 0.29, "hydrostatic_bulk_modulus_GPa": 147}, "structure": {"cell": {"a": 3.102, "b": 12.978, "c": 7.532}, "sites": [["Ti", "2a", 0, 0, 0], ["Ti", "4d", 0, 0.1909, 0.413], ["Pd", "2a", 0, 0, 0.582], ["Pt", "4e", 0.5, 0.1621, 0.1152], ["In", "4e", 0.5, 0.1399, 0.7495], ["Al", "2b", 0.5, 0, 0.3204]], "relaxed_in": "r²SCAN", "starting_structure": "a calculated one from the Open Quantum Materials Database"}, "ground_state": {"method": "r²SCAN", "program": "dft", "energy_above_hull_meV_per_atom": 30, "magnetic_order": "antiferromagnetic", "kind_of_order_is_decided_in_this_method": false}, "notes_on_the_results": {"notes": ["With 2% less and more volume (steps of 0.02 in ln V), and the shape and atoms relaxed, in the same magnetic order, the pressure changes by +3.08 and −2.80 GPa, which is a bulk modulus of 147 GPa. Each 1% of volume changes a by 0.54%, b by 0.24% and c by 0.22%.", "The integral of the spin density's size, which is 0.27 μB per atom, changes by −0.46% when squeezed and by +0.71% when stretched, so d ln m/d ln V is 0.29.", "The remaining notes are on the crystal's structure and ground state.", "The magnetic order is undecided, since the lowest states are too close to rank with confidence."]}, "run_times": {"this_property": ["r²SCAN relaxation in a fixed cell, 6 runs (18 atoms, 300 k-points, spin-polarised): from 78 s to 2.4 min (both of those: 4 steps) on 16 vCPUs, summing to 11 min."]}}